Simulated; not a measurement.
{"formula": "AgBS2", "space_group": "R3c", "property": "self-trapping of a carrier as a small polaron", "of": {"carrier": "electron"}, "method": {"name": "r²SCAN supercell at one k-point, searched from several distortions in PBEsol, with the carrier's self-interaction avoided by taking its energy from an orbital of the distorted, neutral cell and its forces from a run with a twentieth of it", "program": "VASP 6.6.1, with our DFT code for the permittivities", "known_error": "In 34 cases in oxides and halides, of which only three were free holes, it agreed with measurement on whether a carrier traps itself."}, "notes": ["A starting distortion around a single atom was calculated for B and Ag, and for no other element.", "The remaining notes are on the crystal's structure and ground state.", "r²SCAN puts Cu's and Ag's filled d levels too high, so such a compound's gap is typically 0.6 to 1.1 eV too narrow, and can close."], "caution": "The crystal's structure or ground state is in some doubt; see the notes after the results.", "structure": {"cell": {"a": 15.517, "c": 7.322}, "sites": [["Ag", "18b", 0.0131, 0.4686, 0], ["B", "18b", 0.021, 0.1208, 0.6265], ["S", "18b", 0.0429, 0.2461, 0.6417], ["S", "18b", 0.131, 0.0229, 0.1217]], "relaxed_in": "r²SCAN", "starting_structure": "a guess, made by putting other elements into another crystal's structure, and relaxing or resizing it with learned potentials"}, "values": {"trapping_energy_eV": 0.0}, "ground_state": {"method": "r²SCAN", "program": "our DFT code", "energy_above_hull_meV_per_atom": 0, "magnetic_order": "none"}, "notes_on_the_results": {"notes": ["The supercell has 48 atoms, and its images lie 10.2 Å apart. In that cell, at one mean-value k-point, away from Γ, VASP relaxed three starting distortions with PBEsol, in which none bound the electron, and then the likeliest of them with r²SCAN. In r²SCAN, at that k-point, the undistorted cell's lowest empty orbital is 58% on B, 21% on S and 21% on Ag, counting only what lies within spheres about the atoms, which would miss much of it if it is s-like.", "No self-trapped electron was found. From the likeliest starting structure it spread too far to count as localised in both functionals, even when the forces that it exerts on the atoms were artificially increased. So the trapping energy is given as 0. A large polaron, wider than the cell, isn't ruled out.", "The remaining notes are on the crystal's structure and ground state.", "Only estimates put some other structures of this formula higher, so one may still be lower. They rest partly on stored DFT results in our DFT code's r²SCAN+rVV10, shifted by a fit to the scale of our DFT code's r²SCAN, and partly on a structure that a learned potential relaxed, and DFT didn't."]}, "run_times": {"this_property": ["Our DFT code, r²SCAN single point (24 atoms, 28 k-points): 29 s on 4 vCPUs (Intel Xeon).", "Our DFT code, r²SCAN DFPT Γ-point phonons, permittivity and Born charges with their ground state (24 atoms, 32 k-points, further k-points of its own for the field's response): 95 s on 16 vCPUs (AMD EPYC).", "pydefect, finite-size charge corrections, 2 runs: 2 s each on 4 vCPUs (Intel Xeon)."]}}